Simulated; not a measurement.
{"formula": "Ba3MgIr2O9", "space_group": "P6_3/mmc", "property": "a calculation that gave no result", "of": {"calculation": "quasi-harmonic phonons", "settings": {"functional": "r2SCAN", "axes": true}}, "method": {"name": "quasi-harmonic phonons, for the crystal as relaxed in r²SCAN", "program": "dft"}, "notes": ["The remaining notes are on the crystal's structure and ground state.", "Without a U, r²SCAN can turn an insulating oxide or halide with moments into a metal.", "The magnetic orders were compared without spin–orbit coupling, which is strong on Ir, and can change which is lowest.", "r²SCAN can give a metal moments that are too large, or that the real one lacks, and can choose the wrong order."], "caution": "Some of these results are doubtful; see the notes after them.", "structure": {"cell": {"a": 5.759, "c": 14.18}, "sites": [["Ba", "2b", 0, 0, 0.25], ["Ba", "4f", "1/3", "2/3", 0.0849], ["Mg", "2a", 0, 0, 0], ["Ir", "4f", "1/3", "2/3", 0.6602], ["O", "6h", 0.5099, 0.0198, 0.25], ["O", "12k", 0.1728, 0.3456, 0.5832]], "relaxed_in": "r²SCAN", "starting_structure": "a calculated one from the Materials Project"}, "ground_state": {"method": "r²SCAN", "program": "dft", "energy_above_hull_meV_per_atom": 6, "magnetic_order": "antiferromagnetic"}, "notes_on_the_results": {"notes": ["The expansion isn't settled, since in at least one of its runs a moment ended 0.4 μB from its value in the relaxed crystal, because either the moments are delicate or that run settled in another magnetic state.", "The remaining notes are on the crystal's structure and ground state.", "Spin–orbit coupling takes the ground state's density of states at the Fermi level from 0.18 to 0.54 per eV per atom. So large a change may come from a sharp peak, and is then unreliable.", "By the formula's charges, its Ir has four 5d electrons, and in an octahedron spin–orbit coupling usually leaves such an ion with no moment (J = 0). So the real crystal may well have no moments on Ir, and no order of them. In our tests K₂OsBr₆ and Ba₂YIrO₆ kept their moments even with the coupling, though both are really non-magnetic (Warzanowski et al., doi:10.1103/PhysRevB.108.125120, 2023; and Hammerath et al., arXiv:1707.06027, 2017).", "Spin–orbit coupling takes the ground state's largest spin moment from 0.34 to 0.23 μB."]}, "run_times": {"this_calculation": ["The learned potential PET-OMat, relaxation, and quasi-harmonic phonons in supercells (30-atom unit cell): 7.6 min on 4 vCPUs (AMD EPYC).", "r²SCAN single point, 33 runs (60 atoms, 48 k-points, spin-polarised): 54 s to 1.8 min each on 16 vCPUs (AMD EPYC), summing to 35 min.", "Together these used 9.9 vCPU-hours."]}}